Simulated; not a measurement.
{"material": "amorphous La₅₄Hf₄₆ oxynitride with 33% N", "family": "amorphous high-κ oxides", "design": {"base": "La", "second": "Hf", "second_percent": 46, "third": null, "third_percent": 0, "fourth": null, "fourth_percent": 0, "nitrogen": 33}, "nominal_atomic_percent": {"Hf": 18.51, "La": 21.73, "N": 19.72, "O": 40.04}, "method": "One cell of this glass, which learned potentials quenched from the melt and DFT then relaxed. One cell's values scatter about the glass's. Springs kept the hot anions from pairing. So fast a quench leaves more disorder than a real glass has, and the composition may really crystallise or unmix. VASP then calculated the cells in r²SCAN+rVV10 at one k-point, without spin. A learned potential proposes how the ions follow a strain or a field, and directions in which it slides are pinned. That can leave one cell's modulus a fifth too high. The moduli are Voigt's averages, an upper bound. Neighbours are counted within 1.32 times the cation's usual distance to its three nearest anions, and their means are over the cations. The mean bond length averages each kind of bond's median. The formation energy is from the elements' crystals and molecules, with no correction. The electrons' responses are plain r²SCAN's. The spectrum is of independent electrons on a finer mesh, with the empty bands raised by HSE06's shift. Tauc's line is fitted where α is 30,000 to 200,000 per cm, and no gap is given where it ends well below the cells' lowest transitions. The index is at 633 nm, from ε∞ in a finite field, with that spectrum's dispersion.", "check_against_measurements": {"summary": "Against measurements on dense films and bulk glasses of oxides and oxynitrides, this method's mean error, and its root-mean-square error in a change, were: density 1% low and 5% (45 cases); Young's modulus 18% low and 21% (29 cases); index 1% high and 3% (34 cases); dielectric constant κ 3% low and 37% (76 cases); Tauc gap 13% low and 23% (31 cases, and 1 with no value). Over amorphous materials of all sorts, they were 1% high and 2% for 50 bond lengths, and 1% high and 13% for 53 coordination numbers. No formation energy or thermal conductivity was compared.", "properties": {"density": {"bar": "met", "least_change_taken_as_resolved": "12%"}, "Young's modulus": {"bar": "missed, with an error in a change of 21% (23% among films), against a bar of 11% and 64% for predicting no change", "least_change_taken_as_resolved": "26%"}, "refractive index": {"bar": "missed, with an error in a change of 4.1% among films, against a bar of 3.5% and 19% for predicting no change", "least_change_taken_as_resolved": "7%"}, "dielectric constant κ": {"bar": "missed, with an error in a change of 37% (45% among films), against a bar of 15% and 90% for predicting no change", "least_change_taken_as_resolved": "57%"}, "Tauc gap": {"bar": "missed, with an error in a change of 23%, against a bar of 9% and 39% for predicting no change", "least_change_taken_as_resolved": "26%"}, "mean bond length": {"bar": "missed, with an error in a change of 2.7% among films, against a bar of 2% and 22% for predicting no change", "least_change_taken_as_resolved": "4%"}, "mean coordination number": {"bar": "missed, with an error in a change of 13% (15% among films), against a bar of 10% and 69% for predicting no change", "least_change_taken_as_resolved": "17%"}}}, "known_limit": "In the comparison with measurements, five of nine films with much La or Zr had a calculated κ of 1.6 to 1.8 times the measured one, though two of LaLuO₃ had a third too little. So a rise in κ that comes from adding either may not be real.", "atoms_in_the_cell": {"Hf": 19, "La": 22, "N": 20, "O": 41}, "density_g_per_cm3": 7.648, "youngs_modulus_gpa": 103.747, "mean_coordination": 6.024, "mean_bond_length_angstrom": 2.339, "formation_energy_ev_per_atom": -3.021, "bulk_modulus_gpa": 100.514, "shear_modulus_gpa": 39.062, "failures": [], "structure_from_the_learned_potential": {"cubic_cell_side_angstrom": 11.809, "positions_angstrom": {"Hf": [[2.415, 2.124, 0.218], [9.717, 11.103, 9.894], [10.243, 3.881, 6.967], [3.439, 7.48, 10.002], [3.684, 1.936, 8.626], [7.133, 6.447, 11.287], [6.94, 6.716, 2.637], [1.895, 7.669, 6.608], [7.595, 6.464, 5.641], [5.079, 8.416, 0.835], [6.527, 9.731, 9.606], [0.174, 9.327, 8.53], [5.061, 7.886, 7.121], [1.212, 5.441, 8.678], [9.202, 0.916, 0.554], [10.326, 6.182, 1.334], [11.617, 2.739, 1.798], [9.094, 8.642, 11.576], [1.763, 5.141, 0.4]], "La": [[4.019, 4.635, 6.523], [2.536, 11.493, 2.77], [11.358, 5.501, 4.407], [9.908, 1.169, 4.934], [9.496, 3.913, 10.564], [2.596, 7.456, 3.298], [5.397, 9.428, 4.136], [3.398, 10.944, 10.603], [4.519, 4.365, 3.084], [1.496, 2.359, 5.474], [6.064, 0.15, 1.319], [3.431, 10.821, 6.82], [8.706, 9.632, 2.791], [9.48, 7.242, 8.511], [7.138, 1.65, 8.316], [0.286, 1.688, 9.026], [8.164, 10.081, 6.51], [0.728, 8.546, 0.215], [5.65, 1.364, 4.935], [8.135, 3.634, 2.694], [0.102, 9.88, 4.852], [5.801, 3.545, 11.612]], "N": [[1.378, 9.609, 6.847], [7.543, 2.006, 0.473], [5.09, 6.909, 11.073], [10.146, 1.261, 10.616], [7.915, 11.081, 8.854], [8.837, 10.756, 0.206], [0.631, 6.323, 1.634], [7.292, 8.11, 1.118], [7.699, 8.203, 10.075], [10.643, 9.173, 10.303], [2.381, 1.338, 10.203], [7.525, 8.041, 4.318], [6.942, 5.159, 1.255], [3.267, 6.677, 7.975], [0.77, 3.473, 0.056], [1.826, 6.189, 10.513], [0.372, 7.196, 8.073], [9.46, 6.415, 11.317], [4.927, 7.225, 2.55], [3.709, 8.317, 5.627]], "O": [[1.351, 9.532, 2.696], [7.316, 4.724, 10.251], [11.155, 2.03, 6.782], [2.537, 3.734, 8.217], [3.122, 8.609, 0.098], [0.358, 4.568, 6.319], [6.793, 5.179, 4.168], [0.777, 7.487, 4.895], [10.106, 4.063, 1.252], [10.154, 9.138, 7.403], [5.14, 2.392, 7.084], [2.324, 1.096, 7.27], [10.343, 8.322, 1.436], [4.015, 11.504, 4.624], [3.415, 3.917, 0.866], [6.966, 11.144, 3.287], [0.719, 0.32, 4.509], [10.035, 1.505, 2.358], [9.647, 3.499, 5.001], [5.782, 9.837, 6.572], [4.696, 8.915, 8.925], [5.302, 2.385, 9.765], [4.501, 10.068, 2.054], [0.463, 3.481, 3.457], [9.725, 10.597, 4.659], [9.285, 6.019, 3.038], [5.774, 6.083, 6.492], [1.818, 9.291, 9.833], [8.867, 3.211, 8.265], [9.373, 5.794, 6.463], [11.375, 11.337, 8.708], [11.29, 4.301, 8.894], [7.449, 7.831, 7.216], [3.024, 5.507, 4.46], [3.826, 0.777, 0.879], [4.441, 11.776, 8.753], [3.754, 2.872, 4.712], [7.794, 0.861, 6.086], [5.998, 2.438, 2.928], [1.158, 1.2, 1.488], [5.624, 10.242, 11.319]]}}, "structure_relaxed_by_dft": {"cubic_cell_side_angstrom": 11.703, "positions_angstrom": {"Hf": [[2.399, 2.089, 0.283], [9.737, 11.042, 9.739], [10.133, 3.842, 6.893], [3.298, 7.343, 9.894], [3.678, 1.834, 8.636], [6.988, 6.375, 11.04], [6.867, 6.664, 2.548], [2.17, 7.414, 6.321], [7.631, 6.374, 5.506], [4.968, 8.305, 0.766], [6.345, 9.9, 9.343], [0.3, 9.213, 8.257], [5.259, 7.723, 7.319], [1.154, 5.347, 8.467], [9.153, 0.922, 0.542], [10.104, 6.14, 1.296], [11.506, 2.743, 1.807], [8.842, 8.611, 11.335], [1.691, 5.076, 0.332]], "La": [[4.151, 4.535, 6.642], [2.479, 11.445, 2.864], [11.312, 5.483, 4.408], [9.909, 1.162, 4.849], [9.313, 3.89, 10.458], [2.38, 7.515, 2.917], [5.318, 9.275, 4.065], [3.284, 10.748, 10.637], [4.376, 4.485, 3.186], [1.526, 2.337, 5.576], [6.015, 0.086, 1.247], [3.554, 10.612, 6.914], [8.64, 9.554, 2.709], [9.485, 7.196, 8.373], [7.074, 1.672, 8.276], [0.333, 1.744, 9.029], [8.166, 10.056, 6.423], [0.521, 8.333, 11.651], [5.642, 1.373, 4.831], [8.048, 3.581, 2.702], [0.065, 9.746, 4.892], [5.693, 3.515, 11.645]], "N": [[1.56, 9.424, 6.66], [7.473, 1.968, 0.449], [4.924, 6.743, 10.989], [10.088, 1.296, 10.51], [7.951, 11.101, 8.749], [8.771, 10.684, 0.159], [0.531, 6.225, 1.586], [7.146, 8.092, 1.058], [7.418, 8.203, 9.837], [10.464, 9.027, 10.035], [2.384, 1.234, 10.193], [7.439, 7.994, 4.221], [7.018, 5.133, 1.165], [3.307, 6.47, 7.925], [0.729, 3.387, 0.005], [1.607, 6.133, 10.352], [0.448, 7.115, 7.806], [9.296, 6.381, 11.11], [4.827, 7.106, 2.502], [4.037, 8.314, 5.848]], "O": [[1.289, 9.523, 2.721], [7.145, 4.655, 10.076], [11.043, 2.014, 6.764], [2.477, 3.56, 8.171], [2.936, 8.382, 0.209], [0.415, 4.493, 6.338], [6.644, 5.134, 4.1], [0.799, 7.486, 4.691], [9.99, 4.04, 1.228], [10.234, 9.157, 7.098], [5.092, 2.21, 7.034], [2.365, 0.956, 7.284], [10.145, 8.243, 1.306], [4.069, 11.359, 4.694], [3.336, 3.91, 0.912], [6.844, 11.061, 3.261], [0.681, 0.373, 4.501], [9.931, 1.527, 2.372], [9.538, 3.475, 4.913], [5.964, 9.744, 7.219], [4.458, 8.821, 8.979], [5.218, 2.517, 9.709], [4.308, 9.901, 2.06], [0.525, 3.476, 3.446], [9.617, 10.547, 4.535], [9.168, 6.006, 3.078], [5.944, 5.909, 6.606], [1.784, 9.128, 9.724], [8.701, 3.274, 8.135], [9.441, 5.777, 6.297], [11.427, 11.25, 8.642], [11.075, 4.345, 8.801], [7.579, 7.721, 7.027], [2.911, 5.82, 4.844], [3.803, 0.789, 0.974], [4.619, 11.621, 8.915], [3.699, 2.968, 4.74], [7.708, 0.86, 5.986], [5.84, 2.58, 2.824], [1.112, 1.176, 1.516], [5.493, 10.131, 11.242]]}}, "run_times": ["melt and quench on the learned potential PET-MAD-S 1.6 (with VASP's single points, to correct its pressure), 6 runs (99 to 102 atoms): 5,441 to 11,297 s each on 4 vCPUs (AMD EPYC).", "r²SCAN+rVV10 relaxation in VASP, 6 runs (99 to 102 atoms): 1,081 to 3,230 s each on 16 vCPUs (AMD EPYC).", "r²SCAN response to a field in VASP, 4 runs (99 to 102 atoms): 2,163 to 5,743 s each on 16 vCPUs (AMD EPYC).", "r²SCAN+rVV10 force constants in VASP, 4 runs (99 to 102 atoms): 1,312 to 2,074 s each on 16 vCPUs (AMD EPYC, Intel Xeon).", "r²SCAN+rVV10 elastic constants in VASP, 6 runs (99 to 102 atoms): 1,622 to 4,719 s each on 16 vCPUs (AMD EPYC).", "HSE06 levels in VASP, 4 runs (99 to 102 atoms): 442 to 684 s each on 16 vCPUs (AMD EPYC).", "r²SCAN optical spectrum in VASP, 4 runs (99 to 102 atoms): 892 to 1,222 s each on 16 vCPUs (AMD EPYC)."]}